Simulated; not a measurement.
{"formula": "SrMnSbF", "space_group": "P4/nmm", "property": "surface energy and band edges", "of": {"face": "(0 0 1)", "terminations": ["half a plane of Sr, with 2 F at 1.29 Å beneath it as cut", "half a plane of Sr, with Sb at 1.76 Å beneath it as cut"]}, "method": {"name": "r²SCAN on a slab", "program": "dft"}, "notes": ["The cut leaves half of one plane on each side, and a face that ends in a whole plane can have very different values.", "The cut breaks 10.7 Sr–F (2.52 Å) and 10.7 Sr–Sb (3.53 Å) bonds per nm², for the two new faces together.", "The slab's two sides differ, so its energy and stress are their means, and any pair of numbers is in the order of the terminations.", "The slab is bare and stoichiometric. A learned potential (PET-OMat) chose its cut.", "The values leave out spin–orbit coupling.", "The remaining notes are on the crystal's structure and ground state.", "r²SCAN can choose the wrong magnetic order, or give one to a crystal that really has none."], "caution": "Some of these results are doubtful; see the notes after them.", "structure": {"origin_choice": 2, "cell": {"a": 4.319, "c": 9.483}, "sites": [["Sr", "2c", 0.25, 0.25, 0.3639], ["Mn", "2a", 0.75, 0.25, 0], ["Sb", "2c", 0.25, 0.25, 0.8222], ["F", "2b", 0.75, 0.25, 0.5]], "relaxed_in": "r²SCAN", "starting_structure": "a calculated one from the Materials Project", "slab": {"atoms": 48, "thickness_A": 28.4, "surface_cell": {"a": 6.11, "b": 6.11, "gamma": 90.0}}}, "values": {"mean_surface_energy_J_per_m2": null, "ionisation_energy_eV": null, "electron_affinity_eV": null}, "ground_state": {"method": "r²SCAN", "program": "dft", "energy_above_hull_meV_per_atom": 0, "magnetic_order": "antiferromagnetic"}, "notes_on_the_results": {"notes": ["Those differ slightly, which adds to the error of any difference between the runs, and can by itself fail a check.", "As cut, the slab has an electric field inside, from a polar cut or from charge that passes between its sides, and it wasn't relaxed. Another termination of this face needn't have one. Such a field tilts a slab's levels, and makes its energy depend on its thickness. So its figures are unreliable, and none is given as a value.", "The remaining notes are on the crystal's structure and ground state.", "Without a U, the gap in r²SCAN of a compound with moments on an open d shell can be several times too narrow."], "on_the_method": {"known_error": "None applies, since it gives no value."}}, "run_times": {"this_property": ["The learned potential PET-OMat, first guess at the structure, which DFT may not use (8 atoms): 8 s on 4 vCPUs (AMD EPYC).", "The learned potential PET-OMat, screening and relaxations of candidate slabs, 5 runs (at most 96 atoms): from 21 s (1 face) to 2.3 min (12 faces) on 16 vCPUs (AMD EPYC), summing to 5.0 min.", "r²SCAN single point, 2 runs (48 atoms, spin-polarised, cell with vacuum): 3.9 min (25 k-points) and 13 min (81 k-points) on 16 vCPUs (AMD EPYC).", "r²SCAN single point, 5 runs (spin-polarised): from 33 s (8 atoms, 180 k-points) to 74 s (24 atoms, 8 k-points, cell with vacuum) on 4 vCPUs (Intel Xeon), summing to 4.0 min.", "r²SCAN single point, 12 runs (spin-polarised): from 13 s (24 atoms, 8 k-points, cell with vacuum) to 2.2 min (48 atoms, 15 k-points, cell with vacuum) on 16 vCPUs, summing to 7.2 min.", "r²SCAN relaxation in a fixed cell, 8 runs (spin-polarised, cell with vacuum): from 30 s (24 atoms, 18 k-points, 5 steps) to 3.2 min (40 atoms, 18 k-points, 5 steps) on 16 vCPUs, summing to 14 min.", "r²SCAN single point with band energies, 4 runs (spin-polarised, cell with vacuum): from 82 s to 6.7 min (both of those: 40 atoms, 21 k-points, bands at 21 k-points) on 16 vCPUs, summing to 14 min.", "r²SCAN single point with band energies, 2 runs (8 atoms, bands at 1 k-point, spin-polarised): 18 s (75 k-points) and 22 s (147 k-points) on 4 vCPUs (Intel Xeon).", "HSE06 single point with band energies (8 atoms, 75 k-points, bands at 1 k-point, spin-polarised): 15 s on 16 vCPUs (AMD EPYC).", "HSE06 single point, 4 runs (spin-polarised, cell with vacuum): from 80 s to 4.2 min (both of those: 24 atoms, 8 k-points) on 16 vCPUs, summing to 13 min.", "Together these used 19 vCPU-hours.", "These runs were for 5 cuts of its faces together."]}}